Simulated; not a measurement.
{"material": "GaN with Cr on 16.7% of the cation sites, stress-free", "wanted": "its permittivity, stiffness and piezoelectric constants", "series": ["GaN with 8 X on cation sites, in a cell of 48 formula units, stress-free: the element X changes", "GaN with n Cr on cation sites, in a cell of 48 formula units, stress-free: the number n changes"], "method": "Plane-wave PAW DFT in our DFT code, at 0 K, in a neutral periodic cell of 48 formula units, Ga40Cr8N48, with a smooth cutoff centred at 570 eV (510 in HSE06). Structures were searched with the learned potential PET-MAD, and relaxed on the forces of r²SCAN+rVV10. The cations are in one fixed quasi-random arrangement. The cell's a and c are relaxed, and it keeps its hexagonal shape. The moments of Cr start high and parallel, and there is no Hubbard U. Values in r²SCAN, PBEsol, LDA and HSE06 are each relaxed again in that functional, on its own lattice. Gaps are between the last filled and the first empty level on four k-points that include Γ, after a search for lower electronic states. Optical permittivities and Born charges are by perturbation theory, on k-points that our DFT code refines. The ions' harmonic response, the stiffness and the Berry phases are by finite differences on a shifted 2×2×2 k-mesh, and in HSE06 on those four points.", "definitions": "Permittivities are relative and at fixed strain, stiffnesses are at fixed field, and piezoelectric constants are the proper ones. All are those of one domain, with no part from moving walls, hopping defects or a change of phase. Axis 3 is c, from a cation to the anion that it bonds along c, and the tensors are averaged about it. d33f = e33/C33 and e31f = e31 − e33·C13/C33 are a clamped film's, kt² = e33²/(e33² + ε₀·ε33·C33), and the sound speed is the longitudinal one at open circuit. The effective polar frequency is that at which one vibration with all the Born charges' strength would give the ions' part of the permittivity. The shifts are means along axis 3, for a field or a strain along it, and linearity is tested only there. Coordinations are Hoppe's effective ones.", "known_errors": ["Mean errors of r²SCAN+rVV10 against measurements at room temperature, with marks that were set beforehand: undoped wurtzites' stiffness, 5% on 15 values (mark 10%); undoped wurtzites' piezoelectric constants, 17% on 6 values (mark 20%); undoped wurtzites' static permittivity, 8% on 5 values (mark 15%); d33 in wurtzite alloys other than AlScN, 57% on 4 values (mark 30%), which misses; their gain in d33, 37% on 6 changes with doping (mark 50%); wurtzites' optical permittivity, 12% on 11 values (mark 10%) and 37% on 5 changes with doping (mark 50%), which misses.", "For GaN alone, the sizes were off by these amounts: static permittivity +0 to +1% (2 values); stiffness −2 to +5% (5 values); optical permittivity +1% (1 value).", "Most alloys' measured values are films' or resonators', and laboratories differ by up to about half, so that error may not all be the method's. Strained films, GaN's piezoelectric constants and hosts other than AlN, GaN and ZnO weren't checked against measurements.", "Against denser k-meshes, in three alloys, the semilocal permittivities, stiffnesses and e33 moved by 0.2% at most, and the shears' e by under 2%.", "In 8 polar cells VASP, along our DFT code's patterns of shifts, differed on average by 12.6% in the ions' part of ε33, 1.2% in e33 and 0.3% in C33.", "In 12 nitride alloys, the standard deviation between two or three quasi-random arrangements was 0 to 8% in e33, 1 to 12% in d33f and 0 to 5% in ε33."], "doubts": ["Some of these results are doubtful; see the notes after them."], "phases": {"wurtzite": {"static_permittivity_33": {"HSE06": 11.52}, "static_permittivity_11": {"HSE06": 11.03}, "optical_permittivity_33": {"HSE06": 6.02}, "optical_permittivity_11": {"HSE06": 6.04}, "gap_eV": {"r²SCAN+rVV10": 0.25, "r²SCAN": 0.25, "PBEsol": 0.0, "LDA": 0.0, "HSE06": 1.73}, "lattice_constants_A": {"r²SCAN+rVV10": [3.194, 5.146], "r²SCAN": [3.201, 5.157], "PBEsol": [3.188, 5.172], "LDA": [3.157, 5.129], "HSE06": [3.205, 5.145]}, "no_value": {"r²SCAN+rVV10": "Its gap is under 0.3 eV, so no response was calculated.", "r²SCAN": "Its gap is under 0.3 eV, so no response was calculated.", "PBEsol": "Its gap is under 0.3 eV, so no response was calculated.", "LDA": "Its gap is under 0.3 eV, so no response was calculated.", "HSE06": "It's unstable against some strain, so nothing that rests on its stiffness is given."}, "what_explains_them_in_r²SCAN+rVV10": {"c_over_a": 1.611, "mean_u": 0.3793, "least_and_most_buckling_of_a_column_A": [0.6, 0.64], "volume_per_cation_site_A3": 22.73, "density_g_per_cm3": 5.9, "by_element": {"Ga": {"coordination": 4.0, "bond_A": 1.945, "bader_charge_e": 1.66}, "Cr": {"coordination": 4.0, "bond_A": 1.957, "bader_charge_e": 1.57}, "N": {"coordination": 4.0, "bond_A": 1.947, "bader_charge_e": -1.65}}, "largest_shear_stress_that_the_held_shape_leaves_GPa": 0.6, "moment_muB": 24.0}}}, "changes": {"from": "GaN, stress-free", "the wurtzite phase's static permittivity along c": {"HSE06": 1.24, "methods_agree_on_the_sign": "only one method"}}, "r²SCAN+rVV10_structure_of_the_wurtzite_phase": {"cell_A": [[9.582, 0.0, 0.0], [0.0, 11.065, 0.0], [0.0, 0.0, 10.292]], "fractional_positions": {"Ga": "0.9996 0.0005 0.0012; 0.1681 0.2484 0.0014; 0.0025 0.1655 0.2523; 0.1662 0.4154 0.2523; 0.9974 0.0011 0.5021; 0.1679 0.2492 0.5017; 0.9996 0.1660 0.7509; 0.1598 0.4121 0.7539; 0.0002 0.5014 0.0015; 0.1674 0.7496 0.0004; 0.0012 0.6680 0.2517; 0.1657 0.9151 0.2509; 0.0014 0.4997 0.4999; 0.1631 0.7529 0.5027; 0.0009 0.6668 0.7506; 0.1662 0.9171 0.7507; 0.3314 0.9987 0.0017; 0.5008 0.2500 0.9995; 0.3341 0.1667 0.2512; 0.4971 0.4138 0.2539; 0.5011 0.2486 0.5023; 0.3346 0.1655 0.7495; 0.3321 0.4990 0.9995; 0.4961 0.7478 0.9962; 0.5033 0.9204 0.2496; 0.5066 0.7536 0.4998; 0.4982 0.9161 0.7484; 0.8369 0.2512 0.0016; 0.6682 0.1668 0.2501; 0.6706 0.0020 0.5030; 0.8345 0.2509 0.4992; 0.6688 0.1684 0.7514; 0.8329 0.4172 0.7504; 0.6652 0.4990 0.9963; 0.8337 0.7508 0.0019; 0.8337 0.9177 0.2498; 0.6667 0.5006 0.4992; 0.8338 0.7503 0.4991; 0.6680 0.6669 0.7500; 0.8341 0.9159 0.7510", "Cr": "0.3332 0.9966 0.4946; 0.4928 0.4206 0.7450; 0.3420 0.6655 0.2522; 0.3325 0.5097 0.5026; 0.3344 0.6567 0.7422; 0.6632 0.0004 0.9936; 0.8299 0.4180 0.2459; 0.6625 0.6654 0.2447", "N": "0.0010 0.0004 0.1898; 0.1677 0.2493 0.1903; 0.0005 0.1670 0.4406; 0.1681 0.4148 0.4408; 0.9988 0.0005 0.6908; 0.1664 0.2480 0.6907; 0.0012 0.1669 0.9401; 0.1646 0.4151 0.9420; 0.9984 0.5004 0.1920; 0.1689 0.7486 0.1908; 0.0006 0.6661 0.4404; 0.1589 0.9179 0.4401; 0.9994 0.4995 0.6894; 0.1650 0.7523 0.6905; 0.9996 0.6670 0.9403; 0.1654 0.9168 0.9403; 0.3330 0.0000 0.1919; 0.5007 0.2488 0.1893; 0.3346 0.1661 0.4408; 0.4990 0.4151 0.4418; 0.3321 0.9991 0.6853; 0.5019 0.2474 0.6913; 0.3345 0.1651 0.9397; 0.4988 0.4160 0.9378; 0.3329 0.4978 0.1898; 0.5008 0.7544 0.1885; 0.3348 0.6754 0.4365; 0.5093 0.9198 0.4385; 0.3255 0.4941 0.6915; 0.5044 0.7515 0.6875; 0.3307 0.6639 0.9381; 0.4930 0.9119 0.9380; 0.6686 0.0021 0.1841; 0.8369 0.2499 0.1918; 0.6686 0.1672 0.4393; 0.8336 0.4173 0.4338; 0.6678 0.0008 0.6930; 0.8347 0.2512 0.6888; 0.6721 0.1707 0.9415; 0.8344 0.4181 0.9409; 0.6665 0.4975 0.1914; 0.8357 0.7513 0.1908; 0.6678 0.6663 0.4350; 0.8334 0.9171 0.4393; 0.6710 0.5015 0.6882; 0.8346 0.7503 0.6891; 0.6666 0.6665 0.9411; 0.8340 0.9174 0.9407"}}, "notes_on_the_results": {"doubts": ["In HSE06 the wurtzite cell would deform if it were wholly free, so its permittivity is only that of a held cell."]}, "run_times": ["one phase's search with PET-MAD, and its r²SCAN+rVV10 relaxations in our DFT code, 2 runs (96 atoms): 1,045 to 1,049 s each on 8 vCPUs (Intel Xeon).", "r²SCAN+rVV10 relaxations and responses to fields and strains, for 1 phase, in our DFT code (96 atoms): 1,543 s on 16 vCPUs (Intel Xeon).", "the phases relaxed again in r²SCAN, in our DFT code, with steps from PET-MAD (96 atoms): 254 s on 8 vCPUs (Intel Xeon).", "r²SCAN relaxations and responses to fields and strains, for 1 phase, in our DFT code (96 atoms): 453 s on 16 vCPUs (AMD EPYC).", "the phases relaxed again in PBEsol, in our DFT code, with steps from PET-MAD (96 atoms): 454 s on 8 vCPUs (Intel Xeon).", "PBEsol relaxations and responses to fields and strains, for 1 phase, in our DFT code (96 atoms): 456 s on 16 vCPUs (Intel Xeon).", "the phases relaxed again in LDA, in our DFT code, with steps from PET-MAD (96 atoms): 417 s on 8 vCPUs (Intel Xeon).", "LDA relaxations and responses to fields and strains, for 1 phase, in our DFT code (96 atoms): 321 s on 16 vCPUs (Intel Xeon).", "HSE06 relaxations and responses to fields and strains, for 1 phase, in our DFT code (96 atoms): 1,448 s on one H100."]}